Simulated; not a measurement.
{"material": "amorphous SiO₂/largely crystalline HfO₂ with an oxide layer of 50% Al and 50% Ge", "family": "dipole layers between amorphous silica and largely crystalline hafnia", "design": {"dopant": "Ge", "codopant": "Al", "share": 50}, "added_cations_1e14_per_cm2": {"Al": 3.63, "Ge": 3.63}, "method": "Learned potentials made this structure. NEP89 quenched the two films, and PET-MAD relaxed them, and then, with every mass set to 25 u, melted the middle of the stack at 5000 K, held it at 3200 K for 4.5 ps, cooled it to 1400 K in 9 ps and then to 100 K, and relaxed it. r²SCAN at 500 eV (PAW, Γ point, dipole correction) then relaxed it for up to 12 steps, towards 0.12 eV/Å. Atoms tagged 0 stayed where the potentials put them, and those tagged 2 moved as one body. The undoped stacks' and crystalline oxides' values were calculated beforehand in the DFT code, with the same PAW files. A threshold shift is the vacuum step of a blank, which is the same stack with a layer of HfO₂, less this stack's.", "check_against_measurements": "This method missed its check: for six elements, differences between mean shifts were 0.32 V off, where 0.25 was allowed and predicting no change gives 0.44. That supports a large change's direction, and not its size. The other quantities are unchecked. Measured with Al alone, in other stacks: +40 mV for each 10¹⁴/cm² (Suarez-Segovia et al., IEEE Electron Device Letters), and +0.12 V for 0.56 nm of its oxide (Zheng et al., IEEE Transactions on Electron Devices, 2022). No measured shift was compared for Ge.", "limits": "There is no silicon channel, gate metal or fixed charge, and the layer was put at the interface by hand. The potentials have no explicit long-range electrostatics. PET-MAD's energies favour large dipoles more than r²SCAN's do, so it probably exaggerates differences between layers. The slab's free faces can set its gap. The melt's height is fixed by an assumed volume for each oxide, which the added thickness mostly repeats.", "note": "This is one small glass. Its step scatters from glass to glass by 0.6 to 1.2 V, depending on the layer, so only the mean of many is a prediction. A state's shares are as the DFT code divides it among the atoms, and another division would give other shares.", "zero_of_the_shifts": "The blank only adds HfO₂ to HfO₂, which should shift nothing, yet its vacuum step lies 0.26 ± 0.05 V from that of the stack with no layer, for an unknown cause. So the zero of these shifts is unsure by about that much, and those from the blank were mostly more negative than the measured ones.", "threshold_shift_of_all_cells_V": {"mean": 0.237, "standard_error": 0.084, "cells": 124, "mean_from_the_stack_with_no_layer": 0.502}, "r2SCAN": {"vacuum_step_hafnia_less_silica_eV": -1.983, "slab_gap_eV": 4.311, "highest_filled_state_shares": {"Si": 0.0, "O": 0.95, "Hf": 0.05, "Al": 0.0, "Ge": 0.0}, "lowest_empty_state_shares": {"Si": 0.0, "O": 0.44, "Hf": 0.48, "Al": 0.01, "Ge": 0.07}, "threshold_shift_V": 0.051, "largest_force_left_eV_per_angstrom": 0.385, "dopants": {"Al": {"effective_coordination_number": 4.21, "oxygen_bond_angstrom": 1.818, "share_of_its_oxygens_on_Si": 0.2, "share_of_its_oxygens_on_Hf": 0.67}, "Ge": {"effective_coordination_number": 4.17, "oxygen_bond_angstrom": 1.778, "share_of_its_oxygens_on_Si": 0.13, "share_of_its_oxygens_on_Hf": 0.6}}, "Si_O_Si_bridges": 44, "oxygens_on_one_Si": 8, "O_O_bonds": 0}, "structure_from_the_learned_potentials": {"cell_angstrom": [10.5, 10.5, 29.0], "elements": "Si O O O O Si Si O O O Si O Si O O Si Si O Si Si O O O O O O O Si O O Si O O O O O O O Si O Si Si O O Si O Si O O O O Si O O O O Si O O O Si O O Si O O Si O O Si Si Si O Hf Hf O O O O O O O O Hf O Hf O O O O O Hf O Hf O Hf O O O O O Hf Hf O O Hf Hf O O O O O Hf Hf O O O O Hf Hf O O O O Hf Hf O O O O Hf Hf O O Hf Hf O Hf Hf O O O Hf O O O Al Ge Ge O O O O Al O Al O O O O O Ge Al O O Ge", "tags": "0000010110110111001010101011001011000011011001010110110111100001101001002212221211111122212121211221211122121112221111221221121112222221122122111111111111111111111111", "positions_angstrom": [[2.89, 8.423, 5.901], [7.888, 6.806, 6.249], [8.286, 2.009, 7.228], [9.665, 8.575, 5.753], [4.387, 8.602, 5.326], [10.473, 2.461, 12.898], [6.776, 9.222, 8.783], [4.207, 3.374, 9.883], [0.237, 4.069, 12.942], [8.072, 8.752, 7.919], [0.383, 8.557, 10.81], [9.652, 7.692, 10.174], [1.938, 3.24, 6.968], [7.304, 10.472, 9.644], [5.758, 5.436, 12.585], [9.211, 6.121, 9.979], [1.843, 8.073, 8.442], [3.144, 2.26, 6.488], [7.178, 6.167, 12.251], [1.388, 6.0, 6.443], [6.182, 2.002, 10.672], [4.971, 0.527, 5.736], [2.416, 7.816, 14.318], [1.742, 9.541, 5.544], [10.486, 5.345, 10.633], [8.966, 5.626, 8.438], [7.873, 5.771, 10.826], [8.967, 6.108, 14.805], [0.643, 9.047, 7.901], [0.4, 2.81, 6.664], [0.465, 1.142, 10.208], [2.182, 4.626, 6.205], [4.286, 7.699, 11.866], [9.286, 2.215, 13.933], [7.006, 9.18, 5.491], [5.868, 2.868, 6.18], [1.496, 6.551, 7.974], [10.315, 5.756, 6.145], [1.086, 7.342, 13.538], [6.08, 8.161, 9.808], [8.16, 8.385, 6.324], [6.767, 0.548, 11.084], [7.876, 0.641, 12.196], [10.125, 0.452, 6.273], [8.85, 5.644, 6.814], [2.054, 1.573, 10.198], [0.329, 9.528, 6.363], [1.788, 8.147, 10.044], [4.987, 1.571, 8.24], [10.268, 2.085, 11.33], [1.765, 6.107, 12.621], [9.874, 1.693, 7.245], [5.572, 10.03, 11.564], [5.013, 7.184, 14.826], [2.157, 7.042, 5.466], [6.878, 7.768, 12.242], [5.641, 8.419, 11.377], [2.196, 4.06, 11.158], [0.504, 8.322, 12.406], [5.635, 9.435, 7.656], [4.702, 1.822, 6.647], [6.578, 3.609, 8.542], [3.113, 8.473, 7.518], [0.994, 4.896, 11.795], [0.202, 10.127, 10.635], [1.97, 3.516, 8.553], [2.632, 3.084, 9.952], [10.328, 1.296, 8.73], [8.047, 4.34, 6.35], [5.536, 2.64, 9.354], [7.188, 3.207, 7.072], [5.518, 9.542, 6.042], [3.482, 2.156, 21.847], [10.481, 0.686, 23.24], [0.017, 9.966, 19.617], [6.977, 2.155, 21.851], [5.226, 4.643, 23.616], [5.232, 7.084, 23.667], [5.175, 9.534, 19.338], [5.233, 9.892, 23.613], [8.53, 10.242, 14.893], [0.973, 0.245, 15.883], [6.811, 1.096, 18.99], [3.358, 10.176, 19.364], [5.527, 8.518, 16.835], [10.394, 4.952, 19.521], [10.478, 4.683, 21.659], [10.476, 7.407, 21.854], [10.487, 9.934, 21.655], [3.319, 4.912, 14.641], [1.734, 9.89, 23.61], [8.752, 7.601, 18.323], [3.479, 4.684, 21.661], [3.539, 4.945, 19.646], [10.479, 2.158, 21.853], [6.773, 5.109, 19.49], [1.765, 8.757, 19.933], [3.48, 7.404, 21.857], [8.727, 4.643, 23.615], [7.928, 7.037, 15.704], [6.984, 7.403, 21.848], [1.602, 7.544, 18.18], [4.11, 6.28, 13.269], [7.022, 6.62, 18.027], [1.734, 1.831, 23.663], [3.482, 0.685, 23.238], [3.711, 8.54, 15.784], [8.726, 7.087, 23.674], [5.574, 0.868, 16.972], [6.31, 1.606, 14.353], [9.526, 0.733, 18.576], [3.486, 9.929, 21.656], [6.98, 5.937, 23.244], [8.728, 3.273, 22.142], [5.116, 3.48, 19.962], [0.019, 8.894, 17.793], [7.924, 9.356, 17.542], [1.828, 6.074, 19.565], [6.978, 0.688, 23.242], [8.729, 8.523, 22.139], [3.761, 1.603, 18.655], [1.727, 4.639, 23.615], [8.734, 9.896, 23.607], [3.219, 4.132, 17.705], [9.49, 10.455, 16.497], [1.729, 8.52, 22.139], [6.74, 3.556, 18.12], [1.518, 0.818, 19.227], [10.405, 6.398, 17.975], [5.227, 1.836, 23.669], [5.229, 3.275, 22.142], [5.232, 8.521, 22.14], [1.723, 7.082, 23.669], [6.98, 9.933, 21.658], [10.475, 5.935, 23.245], [8.331, 2.303, 18.513], [1.754, 3.529, 19.925], [1.73, 3.273, 22.139], [3.477, 5.935, 23.246], [2.898, 9.165, 17.615], [8.728, 1.836, 23.669], [6.981, 4.681, 21.66], [1.891, 2.504, 18.202], [8.652, 5.987, 19.741], [1.184, 2.852, 16.125], [8.981, 8.645, 20.008], [6.285, 9.969, 17.976], [1.835, 1.543, 15.077], [6.249, 6.932, 16.371], [8.779, 3.486, 20.054], [2.869, 6.69, 16.845], [5.062, 6.116, 19.712], [8.886, 1.982, 16.54], [5.469, 2.225, 18.566], [1.36, 1.72, 13.417], [7.924, 1.038, 13.879], [10.38, 6.927, 14.54], [4.181, 10.098, 14.758], [10.366, 3.541, 18.041], [3.502, 1.994, 15.47], [5.367, 5.39, 16.636], [5.014, 1.036, 15.297], [9.969, 3.34, 16.2], [9.312, 4.788, 15.627], [8.27, 5.811, 13.389], [3.665, 5.17, 16.291]]}, "structure_after_r2SCAN": {"cell_angstrom": [10.5, 10.5, 29.0], "elements": "Si O O O O Si Si O O O Si O Si O O Si Si O Si Si O O O O O O O Si O O Si O O O O O O O Si O Si Si O O Si O Si O O O O Si O O O O Si O O O Si O O Si O O Si O O Si Si Si O Hf Hf O O O O O O O O Hf O Hf O O O O O Hf O Hf O Hf O O O O O Hf Hf O O Hf Hf O O O O O Hf Hf O O O O Hf Hf O O O O Hf Hf O O O O Hf Hf O O Hf Hf O Hf Hf O O O Hf O O O Al Ge Ge O O O O Al O Al O O O O O Ge Al O O Ge", "tags": "0000010110110111001010101011001011000011011001010110110111100001101001002212221211111122212121211221211122121112221111221221121112222221122122111111111111111111111111", "positions_angstrom": [[2.89, 8.423, 5.901], [7.888, 6.806, 6.249], [8.286, 2.009, 7.228], [9.665, 8.575, 5.753], [4.387, 8.602, 5.326], [10.575, 2.405, 12.81], [6.776, 9.222, 8.783], [4.218, 3.387, 9.866], [0.33, 4.003, 12.944], [8.072, 8.752, 7.919], [0.39, 8.547, 10.814], [9.665, 7.673, 10.18], [1.938, 3.24, 6.968], [7.293, 10.495, 9.618], [5.763, 5.385, 12.506], [9.214, 6.11, 9.967], [1.843, 8.073, 8.442], [3.144, 2.26, 6.488], [7.184, 6.121, 12.203], [1.388, 6.0, 6.443], [6.163, 2.004, 10.681], [4.971, 0.527, 5.736], [2.411, 7.776, 14.281], [1.742, 9.541, 5.544], [10.456, 5.299, 10.652], [8.966, 5.626, 8.438], [7.85, 5.766, 10.763], [8.974, 5.992, 14.73], [0.643, 9.047, 7.901], [0.4, 2.81, 6.664], [0.491, 1.117, 10.176], [2.182, 4.626, 6.205], [4.313, 7.713, 11.852], [9.394, 2.198, 13.922], [7.006, 9.18, 5.491], [5.868, 2.868, 6.18], [1.496, 6.551, 7.974], [10.315, 5.756, 6.145], [1.086, 7.299, 13.508], [6.106, 8.177, 9.83], [8.16, 8.385, 6.324], [6.804, 0.569, 11.066], [7.968, 0.711, 12.124], [10.125, 0.452, 6.273], [8.85, 5.644, 6.814], [2.078, 1.553, 10.18], [0.329, 9.528, 6.363], [1.792, 8.141, 10.048], [4.987, 1.571, 8.24], [10.277, 2.094, 11.267], [1.767, 6.099, 12.556], [9.874, 1.693, 7.245], [5.669, 10.027, 11.626], [5.029, 7.099, 14.735], [2.157, 7.042, 5.466], [6.902, 7.724, 12.258], [5.686, 8.42, 11.399], [2.214, 4.042, 11.135], [0.488, 8.307, 12.411], [5.635, 9.435, 7.656], [4.702, 1.822, 6.647], [6.578, 3.609, 8.542], [3.113, 8.473, 7.518], [1.011, 4.869, 11.768], [0.22, 10.121, 10.646], [1.97, 3.516, 8.553], [2.651, 3.066, 9.929], [10.328, 1.296, 8.73], [8.047, 4.34, 6.35], [5.543, 2.639, 9.348], [7.188, 3.207, 7.072], [5.518, 9.542, 6.042], [3.495, 2.055, 21.718], [10.494, 0.585, 23.111], [0.035, 9.855, 19.491], [6.99, 2.054, 21.723], [5.24, 4.542, 23.488], [5.246, 6.983, 23.539], [5.189, 9.456, 19.222], [5.246, 9.792, 23.484], [8.638, 10.135, 14.738], [1.03, 0.116, 15.789], [6.875, 0.986, 18.844], [3.375, 10.108, 19.246], [5.543, 8.408, 16.752], [10.426, 4.818, 19.4], [10.492, 4.582, 21.531], [10.489, 7.306, 21.726], [10.5, 9.834, 21.527], [3.313, 4.84, 14.516], [1.747, 9.789, 23.482], [8.77, 7.462, 18.218], [3.492, 4.583, 21.532], [3.568, 4.796, 19.512], [10.493, 2.057, 21.725], [6.808, 4.966, 19.366], [1.768, 8.654, 19.821], [3.493, 7.304, 21.728], [8.741, 4.542, 23.486], [7.936, 6.92, 15.611], [6.997, 7.302, 21.72], [1.631, 7.417, 18.086], [4.115, 6.227, 13.179], [7.031, 6.491, 17.917], [1.747, 1.73, 23.534], [3.496, 0.584, 23.109], [3.732, 8.468, 15.721], [8.739, 6.986, 23.546], [5.59, 0.753, 16.86], [6.361, 1.517, 14.282], [9.53, 0.606, 18.431], [3.499, 9.828, 21.528], [6.993, 5.836, 23.115], [8.741, 3.172, 22.013], [5.154, 3.348, 19.835], [0.038, 8.766, 17.67], [7.942, 9.222, 17.408], [1.881, 5.96, 19.456], [6.992, 0.587, 23.114], [8.742, 8.422, 22.011], [3.778, 1.503, 18.538], [1.74, 4.538, 23.487], [8.747, 9.795, 23.479], [3.184, 4.004, 17.555], [9.521, 10.291, 16.404], [1.742, 8.42, 22.01], [6.758, 3.429, 17.969], [1.516, 0.716, 19.099], [10.44, 6.27, 17.878], [5.241, 1.735, 23.541], [5.242, 3.174, 22.013], [5.246, 8.42, 22.012], [1.737, 6.981, 23.54], [6.993, 9.832, 21.53], [10.488, 5.834, 23.116], [8.386, 2.227, 18.336], [1.8, 3.416, 19.822], [1.744, 3.172, 22.011], [3.49, 5.834, 23.118], [2.911, 9.06, 17.523], [8.741, 1.735, 23.54], [6.994, 4.58, 21.532], [1.801, 2.413, 18.06], [8.676, 5.872, 19.619], [1.087, 2.731, 15.912], [8.994, 8.538, 19.882], [6.328, 9.873, 17.887], [1.876, 1.421, 14.971], [6.247, 6.818, 16.278], [8.74, 3.395, 19.925], [2.9, 6.589, 16.741], [5.088, 5.968, 19.596], [8.867, 1.816, 16.376], [5.498, 2.087, 18.44], [1.398, 1.571, 13.289], [7.969, 0.952, 13.825], [10.394, 6.811, 14.493], [4.195, 10.018, 14.656], [10.432, 3.346, 18.032], [3.522, 1.925, 15.36], [5.363, 5.27, 16.514], [5.029, 0.95, 15.199], [9.839, 3.047, 15.585], [9.276, 4.639, 15.522], [8.302, 5.712, 13.295], [3.658, 5.056, 16.173]]}, "run_times": ["melt and quench of 2 cells with the learned potential PET-MAD, 64 runs (166 atoms): 2,075 to 5,449 s each on 4 vCPUs (AMD EPYC, Intel Xeon).", "r²SCAN relaxation, 128 runs (166 atoms): 101 to 726 s each on 16 vCPUs (AMD EPYC, Intel Xeon).", "HSE06 single point, 4 runs (166 atoms): 355 to 490 s each on 16 vCPUs (AMD EPYC)."]}